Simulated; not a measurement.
{"formula": "Sr2Ni3CuGe2", "space_group": "P3m1", "property": "orbital make-up of the electronic states", "method": {"name": "r²SCAN, with Löwdin's projections of the states", "program": "our DFT code", "known_error": "In our tests on 61 crystals, our DFT code and VASP agreed within 0.05 eV on a centre and 1 point on a share nine times in ten, but another choice of orbitals often changes a share by 10 to 60% of itself, and typically moves a centre by 0.1 eV, or by 0.3 for an early metal's d and 0.7 for a metal's p."}, "notes": ["Our DFT code projects the states on free atoms' orbitals, made orthogonal by Löwdin's method, and our own script averages over energy, so counts and shares are approximate.", "A shell's centre is the mean energy of the middle 80% of its filled states, over all its element's atoms, and its marks are the means around their 10% and 90% points. Its count includes its share of the bonds, so a formally empty shell has one too.", "Energies are from the Fermi level, and states are counted down to −12 eV, or −17 for Ge 4s and Ge 4p. A shell may have gaps between its marks, so its centre is a mean and needn't be a level. Weight in a distant band can pull a mark far out, and the centre too.", "Densities of states are of both spins, and are converged to about 5%, except beside narrow peaks and in dips. Those at the Fermi level are averaged over about 0.1 eV, so beside a steep edge they take in its tail.", "The rest of the states lies in shells that aren't named, such as most elements' outer s, or in no orbital, as between the atoms. Most metals' empty p shells aren't projected on, so their neighbours' counts and shares take in part of that weight.", "The empty d shell of Sr is projected on for the shares, and not for the counts.", "The d shell of Sr is wide enough to take in part of the neighbours' states, so its weight at the Fermi level can be too high."], "values": {"filled_shells": {"Ni 3d": {"electrons_per_atom": 9.0, "centre_eV": -1.81, "lower_mark_eV": -3.3, "upper_mark_eV": -0.8}, "Cu 3d": {"electrons_per_atom": 9.8, "centre_eV": -3.46, "lower_mark_eV": -4.4, "upper_mark_eV": -2.2}, "Ge 4s": {"electrons_per_atom": 1.5, "centre_eV": -9.35, "lower_mark_eV": -10.3, "upper_mark_eV": -5.1}, "Ge 4p": {"electrons_per_atom": 3.6, "centre_eV": -3.34, "lower_mark_eV": -5.5, "upper_mark_eV": -0.7}}, "states_at_the_fermi_level_per_eV_per_atom": 0.49, "mean_states_per_eV_per_atom_in_ranges_from_the_fermi_level": {"−1.5 to 0 eV": 1.07, "−0.3 to 0 eV": 0.59, "0 to 0.3 eV": 0.5, "0 to 1.5 eV": 0.49}, "shares_at_the_fermi_level_percent": {"Ni 3d": 46, "Ge 4p": 23, "Sr 4d": 15, "Cu 3d": 3, "Ge 4s": 1, "the rest": 12}, "states_at_the_fermi_level_per_eV_per_atom_of_its_element": {"Sr 4d": 0.3, "Ni 3d": 0.61, "Cu 3d": 0.12, "Ge 4s": 0.024, "Ge 4p": 0.44}}, "structure": {"cell": {"a": 4.122, "c": 10.508}, "sites": [["Sr", "1a", 0, 0, 0], ["Sr", "1b", "1/3", "2/3", 0.4934], ["Ni", "1a", 0, 0, 0.2771], ["Ni", "1a", 0, 0, 0.7168], ["Ni", "1b", "1/3", "2/3", 0.2113], ["Cu", "1b", "1/3", "2/3", 0.7833], ["Ge", "1c", "2/3", "1/3", 0.2447], ["Ge", "1c", "2/3", "1/3", 0.7317]], "relaxed_in": "r²SCAN", "starting_structure": "a calculated one from the Open Quantum Materials Database"}, "ground_state": {"method": "r²SCAN", "program": "our DFT code", "energy_above_hull_meV_per_atom": 32, "magnetic_order": "none"}, "notes_on_the_results": {"notes": ["Within 1.5 eV of the Fermi level the density of states, per eV and atom and averaged over about 0.1 eV, is highest (2.22) at the lower end of that range. Within 1.5 eV of the Fermi level it is lowest (0.29) at the upper end of that range."]}, "run_times": {"this_property": ["Our DFT code, r²SCAN single point with density of states, 2 runs (8 atoms, 400 k-points, 2,268-point k-mesh for the density of states): 32 to 36 s each on 16 vCPUs (AMD EPYC).", "Of these, the runs added for the analysis of the shells (methods run: r²SCAN) used 9.6 vCPU-minutes.", "Of these, the runs added for the analysis of the Fermi level (methods run: r²SCAN) used 8.5 vCPU-minutes.", "A calculation may also rest on runs that weren't added for it."]}}